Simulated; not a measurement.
{"formula": "SmRu2Si2", "space_group": "I4/mmm", "property": "plasma frequency and Fermi velocity", "method": {"name": "r²SCAN", "program": "Our DFT code and BoltzTraP2 26.3.1", "known_error": "In our tests on 28 metals, its plasma frequencies missed the measured ones by 13% in the median and were mostly too high, most of all in the magnets Fe and FeSn, at 1.7 and 2.6 times the measured."}, "notes": ["BoltzTraP2 interpolated the bands from 264 irreducible k-points. The sums over the Fermi surface are at 300 K, without spin–orbit coupling. The plasma frequency is Drude's, unscreened. All electrons are taken to have one mean free path λ, which isn't calculated. Correlations that make electrons heavier are left out.", "The remaining notes are on the crystal's structure and ground state.", "Sm is calculated as trivalent, with its 4f electrons held in the core, so their moment and levels are left out. Its PAW file is pslibrary's, regenerated with an added f projector that was set by agreement with VASP."], "structure": {"cell": {"a": 4.184, "c": 9.678}, "sites": [["Sm", "2a", 0, 0, 0], ["Ru", "4d", 0, 0.5, 0.25], ["Si", "4e", 0, 0, 0.3649]], "relaxed_in": "r²SCAN", "starting_structure": "a calculated one from the Materials Project"}, "values": {"plasma_frequency_eV": 4.79, "rms_fermi_velocity_1e5_m_per_s": 5.93, "resistivity_times_mean_free_path_1e-16_ohm_m2": 13.6, "lowest_plasma_frequency_eV": 4.13, "highest_plasma_frequency_eV": 5.88, "resistivity_times_mean_free_path_along_best_axis_1e-16_ohm_m2": 9.53, "resistivity_times_mean_free_path_along_worst_axis_1e-16_ohm_m2": 17.3}, "ground_state": {"method": "r²SCAN", "program": "our DFT code", "energy_above_hull_meV_per_atom": 0, "magnetic_order_without_4f_moments": "none"}, "notes_on_the_results": {"notes": ["The plasma frequency is 4.13 eV in the ab plane and 5.88 along c, with a root mean square of 4.79. On their own k-mesh, these sums have 0.42 states per eV and atom at the Fermi level.", "The resistivity times λ is 17.3 × 10⁻¹⁶ Ω m² in the ab plane and 9.53 along c, with a harmonic mean of 13.6."]}, "run_times": {"this_property": ["Our DFT code, r²SCAN single point with band energies, 3 runs (5 atoms, 512 k-points): from 11 s (bands at 89 k-points) to 13 s (bands at 264 k-points) on 4 vCPUs (AMD EPYC), summing to 35 s.", "BoltzTraP2, band interpolation and Boltzmann transport, 2 runs (5 atoms, 5 bands): 13 s (264 irreducible k-points) and 14 s (89 irreducible k-points) on 4 vCPUs (AMD EPYC).", "Together these used 4.1 vCPU-minutes."]}}